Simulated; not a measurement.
{"formula": "NaTbS2", "space_group": "R-3m", "property": "lattice thermal conductivity", "of": {"temperature_K": 300}, "method": {"name": "the phonons' Boltzmann equation with three-phonon, four-phonon and isotope scattering, and wave-like tunnelling between branches, on forces from r²SCAN", "program": "Our DFT code, phono3py 4.13 and FourPhonon 1.3, with our own scripts for the force constants", "known_error": "In our test of r²SCAN near 300 K on 44 crystals that are bonded in three dimensions, it lay typically 13% above single crystals' measured values and 50% above polycrystals', and one in ten was off by a factor of 2."}, "notes": ["The crystal is taken as perfectly ordered, and any mixing of its elements on one kind of site, as in a solid solution, would usually lower the conductivity, and greatly if their masses differ widely.", "The conductivity is a mean over directions, for the perfect lattice as it is at 0 K, whether or not that survives to this temperature.", "The force constants were fitted to the forces in 108 randomly displaced supercells, with Born charges found by perturbation theory in our DFT code with r²SCAN.", "The strongest bonds set the cubic forces' share, which says little of a loosely held atom.", "The carriers' medians are weighted by the heat that each mode carries, and that of the free path needn't be the product of the other two. These medians follow whichever modes still carry the heat, so more scattering can raise them.", "The carriers' speed along a direction is only its part that way, and the figures that name no direction are of the mean.", "Branches are counted from the lowest at each wavevector.", "The phonons' mesh has 3,249 wavevectors, and a listed mode's share of the heat is that of all its equivalent wavevectors together. The modes nearest Γ also stand for the longer waves that the mesh misses, so their shares, and those of the lowest frequencies, depend on the mesh.", "Tunnelling between branches is in the conductivity, and is left out of the shares of the heat and of the medians.", "The grains' walls are taken to scatter every phonon. The values by axis within one grain have the bulk crystal's tunnelling.", "The 4f levels of Tb, which scatter phonons and hold heat in a real crystal, are left out.", "Wavevectors q are in the reciprocal axes of the conventional cell.", "Our tests of these vibrations against measurement had no crystal with a partly filled 4f shell in the core.", "The remaining notes are on the crystal's structure and ground state.", "Tb is calculated as trivalent, with its 4f electrons held in the core, so their moment and levels are left out. Its PAW file is pslibrary's, regenerated with an added f projector that was set by agreement with VASP.", "The gap in r²SCAN is usually too narrow, but the 4f levels that are left out, above all Pr's and Tb's, can really lie inside a wide gap, and make the real one narrower still."], "caution": "The crystal's structure or ground state is in some doubt; see the notes after the results.", "structure": {"cell": {"a": 3.99, "c": 19.867}, "sites": [["Na", "3a", 0, 0, 0], ["Tb", "3b", 0, 0, 0.5], ["S", "6c", 0, 0, 0.2431]], "relaxed_in": "r²SCAN", "starting_structure": "a calculated one from the Materials Project"}, "values": {"conductivity_W_per_m_K": 4.1, "conductivity_by_axis_W_per_m_K": {"a": 5.1, "b": 5.1, "c": 2.2}, "isotopically_pure_conductivity_W_per_m_K": 4.1, "conductivity_in_100_nm_grains_W_per_m_K": 3.0, "conductivity_by_axis_within_one_100_nm_grain_W_per_m_K": {"a": 3.9, "b": 3.9, "c": 1.1}, "frequency_below_which_heat_is_carried_in_100_nm_grains_cm-1": {"50%": 78, "90%": 153}, "percent_of_heat_by_the_lowest_three_branches_in_100_nm_grains": 85, "lattice_thermal_diffusivity_mm2_per_s": 2.4, "isochoric_heat_capacity_MJ_per_m3_K": 1.7, "heat_carriers": {"median_free_path_nm": 20, "median_speed_km_per_s": 2.3, "median_lifetime_ps": 8.6, "percent_of_heat_capacity_that_carries_half_the_heat": 2.5}, "heat_carriers_along_the_best_direction": {"median_speed_km_per_s": 1.7, "median_lifetime_ps": 7.9, "percent_of_heat_capacity_that_carries_half_the_heat": 2.1}, "heat_carriers_along_the_worst_direction": {"median_speed_km_per_s": 2.0, "median_lifetime_ps": 33, "percent_of_heat_capacity_that_carries_half_the_heat": 0.08}, "frequency_below_which_heat_is_carried_cm-1": {"50%": 67, "90%": 130}, "percent_of_heat_by_frequency_cm-1": {"0 to 25": 14, "25 to 50": 21, "50 to 75": 23, "75 to 100": 21, "100 to 125": 10, "125 to 150": 3, "150 to 175": 1, "175 to 200": 1, "200 to 225": 2, "over 225": 3}, "percent_of_heat_by_branch": {"1": 16, "2": 35, "3": 39, "4": 2, "5": 2, "6": 1, "7 to 12": 6}, "modes_that_carry_the_most_heat": [{"branch": 3, "at": "q = (1/19, 0, 0)", "equivalent_wavevectors": 6, "frequency_cm-1": 26, "speed_km_per_s": 5.1, "lifetime_ps": 53, "percent_of_heat": 4.7}, {"branch": 2, "at": "q = (1/19, 0, 1/3)", "equivalent_wavevectors": 6, "frequency_cm-1": 20, "speed_km_per_s": 2.6, "lifetime_ps": 180, "percent_of_heat": 4.0}, {"branch": 3, "at": "q = (0, 0, 1/3)", "equivalent_wavevectors": 2, "frequency_cm-1": 22, "speed_km_per_s": 3.8, "lifetime_ps": 170, "percent_of_heat": 3.8}, {"branch": 1, "at": "q = (1/19, 0, 1/3)", "equivalent_wavevectors": 6, "frequency_cm-1": 19, "speed_km_per_s": 2.5, "lifetime_ps": 78, "percent_of_heat": 1.7}, {"branch": 2, "at": "q = (1/19, 0, 0)", "equivalent_wavevectors": 6, "frequency_cm-1": 16, "speed_km_per_s": 3.0, "lifetime_ps": 49, "percent_of_heat": 1.6}, {"branch": 1, "at": "q = (0, 1/19, 1/3)", "equivalent_wavevectors": 6, "frequency_cm-1": 20, "speed_km_per_s": 2.6, "lifetime_ps": 65, "percent_of_heat": 1.5}, {"branch": 3, "at": "q = (0, 1/19, 1/3)", "equivalent_wavevectors": 6, "frequency_cm-1": 32, "speed_km_per_s": 4.2, "lifetime_ps": 26, "percent_of_heat": 1.5}, {"branch": 2, "at": "q = (2/19, 0, 1/3)", "equivalent_wavevectors": 6, "frequency_cm-1": 31, "speed_km_per_s": 2.6, "lifetime_ps": 71, "percent_of_heat": 1.2}], "heat_capacity_weighted_anharmonic_linewidth_percent_of_frequency": 2.1, "cubic_forces_at_classical_thermal_displacements_percent_of_harmonic": 20, "four_phonon_percent_of_heat_carrying_phonons_scattering": 10, "tunnelling_percent_of_conductivity": 2}, "ground_state": {"method": "r²SCAN", "program": "our DFT code", "energy_above_hull_meV_per_atom": 0, "magnetic_order_without_4f_moments": "none"}, "notes_on_the_results": {"notes": ["The conductivity would be 13% higher without four-phonon scattering, and 2% lower in the relaxation-time approximation.", "Our own correction for the longest sound waves, which phono3py's mesh samples poorly, gives 8% of the conductivity.", "By the fitted force constants, the lowest optical mode at Γ is 120 cm⁻¹, moving the atoms mostly perpendicular to c, with 75% of its kinetic energy on Na and 21% on Tb; and the lowest mode of the waves that double the cell, at q = (0, 0, 3/2), is 41 cm⁻¹, moving the atoms mostly perpendicular to c, with 79% of its kinetic energy on Tb and 21% on S.", "A separate calculation of its harmonic spectrum, by frozen waves, found no imaginary mode at its own wavevectors.", "The remaining notes are on the crystal's structure and ground state.", "Learned potentials relaxed some other structures of this formula and put them higher, and DFT didn't calculate them, so one may still be lower."]}, "run_times": {"this_property": ["Drawing of randomly displaced supercells: 1 s on 4 vCPUs (AMD EPYC).", "Our DFT code, r²SCAN single point, 16 runs: from 9 s (32 atoms, 12 k-points) to 22 s (32 atoms, 24 k-points) on 16 vCPUs, summing to 3.6 min.", "Our DFT code, r²SCAN single point, 96 runs: from 7 s (16 atoms, 2×2×2 k-mesh) to 28 s (32 atoms, 2×2×2 k-mesh) on 4 vCPUs (AMD EPYC), summing to 27 min.", "Our DFT code, r²SCAN DFPT permittivity and Born charges with their ground state (4 atoms, 108 k-points, 256-point k-mesh for the field's response in a reduced basis, 400-point k-mesh for the sum of the electric susceptibility): 60 s on 4 vCPUs (AMD EPYC).", "phono3py and FourPhonon, phonon Boltzmann transport with three-phonon scattering and randomly sampled four-phonon processes, after a fit of force constants to given forces (4 atoms, 3,249 three-phonon q-points): 3.2 min on 16 vCPUs (AMD EPYC).", "Together these used 3.7 vCPU-hours."]}}